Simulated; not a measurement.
{"formula": "LaS2", "space_group": "Pnma", "property": "spontaneous polarisation and its reversal", "method": {"name": "the symmetry of the structure as r²SCAN relaxed it, within 0.03 Å", "program": "dft", "known_error": "A shallow polar well can be lost in this method, as that of SbSI, a real ferroelectric, was in our tests."}, "structure": {"cell": {"a": 8.185, "b": 16.42, "c": 4.165}, "sites": [["La", "8d", 0.1301, 0.1116, 0.2161], ["S", "4c", 0.0995, 0.25, 0.6591], ["S", "4c", 0.3939, 0.25, 0.1432], ["S", "8d", 0.1255, 0.5672, 0.2378]], "relaxed_in": "r²SCAN", "starting_structure": "a calculated one from the Materials Project"}, "values": {"spontaneous_polarisation_μC_per_cm2": 0}, "ground_state": {"method": "r²SCAN", "program": "dft", "energy_above_hull_meV_per_atom": 0, "magnetic_order": "none"}, "notes_on_the_results": {"notes": ["The polar starting structure relaxes into one that isn't polar, and so has nothing to reverse.", "The remaining notes are on the crystal's structure and ground state.", "The crystal's relaxation began in space group Pna2_1 with 24 atoms in the primitive cell, and ended within 0.03 Å of the higher symmetry of space group Pnma.", "At its size, the gap in r²SCAN is typically 20 to 40% too narrow, by our tests, and can be under half the real one."]}}